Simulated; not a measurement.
{"formula": "C6H12MnN8O2", "space_group": "C2/c", "property": "Bader charges", "method": {"name": "r²SCAN+rVV10, with Bader's analysis of the density", "program": "our DFT code", "known_error": "In our tests on over 100 crystals, our DFT code's and VASP's mean charges of an element differed by 0.01 e in the median, and by about 0.3 e at most, in perchlorates, where our DFT code's match a calculation with all the electrons."}, "notes": ["Sites are numbered by element in the order of the structure's list, and are given only where an element's atoms differ by 0.05 e or more.", "A Bader charge is not an oxidation state: in a salt it's usually smaller, and in an alloy it also counts how the atoms share the space.", "Our own script averages the atoms' charges, and gives any maximum of the density on a bond between two like atoms of a non-metal or metalloid to those atoms.", "The remaining notes are on the crystal's structure and ground state.", "r²SCAN makes azides too stable beside N₂. So an azide can seem stable though the real one would release energy by giving off N₂.", "Without a U, the gap in r²SCAN+rVV10 of a compound with moments on an open d shell can be several times too narrow.", "r²SCAN+rVV10 can choose the wrong magnetic order, or give one to a crystal that really has none."], "structure": {"cell": {"a": 20.08, "b": 7.635, "c": 7.156, "beta": 92.66}, "sites": [["Mn", "4c", 0.25, 0.25, 0], ["C", "8f", 0.0315, 0.1973, 0.7932], ["C", "8f", 0.0325, 0.1036, 0.2922], ["C", "8f", 0.0693, 0.2695, 0.3323], ["O", "8f", 0.1757, 0.064, 0.0626], ["N", "8f", 0.0629, 0.0472, 0.835], ["N", "8f", 0.1824, 0.4668, 0.0641], ["N", "8f", 0.1964, 0.4001, 0.6365], ["N", "8f", 0.2093, 0.265, 0.7097], ["H", "8f", 0.0387, 0.364, 0.4045], ["H", "8f", 0.0582, 0.3175, 0.8293], ["H", "8f", 0.0846, 0.3307, 0.2026], ["H", "8f", 0.1147, 0.2439, 0.4165], ["H", "8f", 0.1368, 0.0513, 0.9727], ["H", "8f", 0.1875, 0.0532, 0.6102]], "relaxed_in": "r²SCAN+rVV10", "starting_structure": "a measured one from the Crystallography Open Database"}, "values": {"mean_charges_e": {"Mn": 1.58, "C": 0.37, "O": -1.28, "N": -0.53, "H": 0.25}, "charges_of_unlike_sites_e": {"C1": 0.54, "C2": 0.58, "C3": -0.02, "N1": -1.3, "N2": -0.26, "N3": -0.21, "N4": -0.34, "H1": 0.01, "H2": 0.08, "H3": 0.08, "H4": 0.06, "H5": 0.63, "H6": 0.63}, "mean_basin_volumes_Å3": {"Mn": 9.8, "C": 9.0, "O": 17.3, "N": 14.2, "H": 5.2}}, "ground_state": {"method": "r²SCAN+rVV10", "program": "our DFT code", "energy_above_hull_meV_per_atom": 247, "magnetic_order": "antiferromagnetic"}, "notes_on_the_results": {"notes": ["The remaining notes are on the crystal's structure and ground state.", "Its volume ends 7% smaller than in the measured structure from which it began. The calculation leaves out thermal and zero-point expansion."]}, "run_times": {"this_property": ["Our DFT code, r²SCAN+rVV10 single point with Bader charges (58 atoms, 72 k-points, spin-polarised): 1.7 min on 16 vCPUs (AMD EPYC)."]}}